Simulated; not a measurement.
{"formula": "Ag2MnSnS4", "space_group": "I-4", "property": "infrared spectrum", "method": {"name": "r²SCAN, from the harmonic vibrations at Γ and the Born charges, with those charges from Berry phases, and with the electronic permittivity in HSE06", "program": "dft", "known_error": "In our tests of r²SCAN on 200 measured infrared and Raman lines of 41 crystals, half of the frequencies were within 1.6% and nine in ten within 7%, soft ones worst, but no intensity was compared with a measurement; none of those tests was on a magnet."}, "notes": ["In our tests HSE06's electronic permittivity was 5% below the measured one in MnO, and 7 to 25% below PBEsol+U's in four oxides.", "By symmetry, the optical modes are 3A, seen in Raman spectra alone; and 6B + 6E, seen in both Raman and infrared spectra.", "Only a few kinds of bond are examined in naming a mode's motion, so it may also stretch others.", "The lines are at their harmonic, transverse frequencies. Stability away from Γ wasn't calculated. Intensities are areas, averaged over directions and for a mole of the formula as it's written. A relative one has the largest as 100, and is null where symmetry forbids the line. Brackets give the direction of the field that is absorbed. Only the main shares of the kinetic energy are given.", "The values leave out spin–orbit coupling.", "The remaining notes are on the crystal's structure and ground state.", "r²SCAN can choose the wrong magnetic order, or give one to a crystal that really has none."], "caution": "Some of these results are doubtful; see the notes after them.", "values": {"infrared_active_lines": 12, "strongest_line_cm-1": 274, "its_intensity_km_per_mol": 546, "total_intensity_km_per_mol": 1908, "highest_polar_longitudinal_frequency_cm-1": 366, "lines": [{"frequency_cm-1": 31, "symmetry": "E (⊥ c)", "relative_intensity": 0, "raman_active": true, "kinetic_energy": "Ag 80%"}, {"frequency_cm-1": 53, "symmetry": "B (∥ c)", "relative_intensity": 0, "raman_active": true, "kinetic_energy": "Ag 78%, Sn 17%"}, {"frequency_cm-1": 57, "symmetry": "B (∥ c)", "relative_intensity": 0, "raman_active": true, "kinetic_energy": "Ag 59%, Mn 20%"}, {"frequency_cm-1": 80, "symmetry": "E (⊥ c)", "relative_intensity": 1, "raman_active": true, "kinetic_energy": "Ag 38%, Sn 29%, Mn 20%"}, {"frequency_cm-1": 133, "symmetry": "E (⊥ c)", "relative_intensity": 5, "raman_active": true, "kinetic_energy": "Mn 33%, Ag 27%, Sn 21%"}, {"frequency_cm-1": 159, "symmetry": "B (∥ c)", "relative_intensity": 0, "raman_active": true, "kinetic_energy": "Mn 43%, Sn 28%, S 18%"}, {"frequency_cm-1": 196, "symmetry": "B (∥ c)", "relative_intensity": 45, "raman_active": true, "kinetic_energy": "S 83%"}, {"frequency_cm-1": 208, "symmetry": "E (⊥ c)", "relative_intensity": 38, "raman_active": true, "kinetic_energy": "S 84%"}, {"frequency_cm-1": 231, "symmetry": "A", "relative_intensity": null, "raman_active": true, "kinetic_energy": "S 100%"}, {"frequency_cm-1": 254, "symmetry": "A", "relative_intensity": null, "raman_active": true, "kinetic_energy": "S 100%"}, {"frequency_cm-1": 274, "symmetry": "E (⊥ c)", "relative_intensity": 100, "raman_active": true, "kinetic_energy": "S 64%, Mn 30%", "motion": "stretches Mn–S"}, {"frequency_cm-1": 291, "symmetry": "B (∥ c)", "relative_intensity": 10, "raman_active": true, "kinetic_energy": "S 77%, Mn 20%", "motion": "stretches Mn–S"}, {"frequency_cm-1": 322, "symmetry": "A", "relative_intensity": null, "raman_active": true, "kinetic_energy": "S 100%", "motion": "stretches Sn–S"}, {"frequency_cm-1": 333, "symmetry": "E (⊥ c)", "relative_intensity": 82, "raman_active": true, "kinetic_energy": "S 82%, Sn 17%", "motion": "stretches Sn–S"}, {"frequency_cm-1": 337, "symmetry": "B (∥ c)", "relative_intensity": 68, "raman_active": true, "kinetic_energy": "S 81%, Sn 17%", "motion": "stretches Sn–S"}]}, "structure": {"cell": {"a": 5.824, "c": 11.134}, "sites": [["Ag", "2a", 0, 0, 0], ["Ag", "2c", 0, 0.5, 0.25], ["Mn", "2b", 0, 0, 0.5], ["Sn", "2d", 0, 0.5, 0.75], ["S", "8g", 0.2285, 0.2505, 0.6239]], "relaxed_in": "r²SCAN", "starting_structure": "a guess, made by putting other elements into another crystal's structure, and relaxing or resizing it with learned potentials"}, "ground_state": {"method": "r²SCAN", "program": "dft", "energy_above_hull_meV_per_atom": 0, "magnetic_order": "antiferromagnetic"}, "notes_on_the_results": {"notes": ["The second strongest line, at 333 cm⁻¹, is 82% as strong as the strongest, so a small error could make them change places.", "The Born charges, as means over directions and each element's atoms, are 1.08 for Ag, 2.01 for Mn, 3.22 for Sn and −1.85 for S. A line's dipole needn't follow from the mean Born charges, since their principal values run from −2.63 to −1.26 for S.", "The remaining notes are on the crystal's structure and ground state.", "Without a U, the gap in r²SCAN of a compound with moments on an open d shell can be several times too narrow."]}, "run_times": {"this_property": ["r²SCAN finite-difference Γ-point phonons with their ground state (16 atoms, 64 k-points, spin-polarised): 4.5 min on 16 vCPUs (AMD EPYC).", "r²SCAN single point with Berry-phase polarisation, 15 runs (16 atoms, 196 k-points, spin-polarised): 26 s to 2.0 min each on 16 vCPUs, summing to 15 min.", "HSE06 single point (16 atoms, 36 k-points, spin-polarised): 62 s on 16 vCPUs (AMD EPYC).", "HSE06 DFPT permittivity and Born charges with their ground state (16 atoms, 36 k-points, further k-points of its own for the field's response, spin-polarised): 19 min on 32 vCPUs (Intel Xeon).", "Together these used 16 vCPU-hours."]}}